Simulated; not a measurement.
{"formula": "Y2MnF8", "space_group": "C2/m", "property": "magnetic ground state among collinear orders", "method": {"name": "r²SCAN+U (U = 1.7 eV on Mn)", "program": "dft", "known_error": "On oxides and halides with a U in our tests, it told rightly whether a magnet has a net moment or is an antiferromagnet in 158 of 184, missed measured ordered moments by 0.3 μB on average, and gave an order to 10 of 11 that really have none. Its competing phases and elements may have used any of our builds. Put on one zero, their energies agreed within 0.13 meV per atom in nine of ten, but about one magnetic run in fifty ended in another state."}, "notes": ["The moments are spins alone, and a site's is that within a sphere whose radius is about 0.4 of its atom's shortest bond.", "In our tests on five chlorides and bromides, the gap in r²SCAN with a U was up to 1.5 eV too narrow. We have tested no fluoride, whose gap may be several eV too narrow."], "caution": "Some of these results are doubtful; see the notes after them.", "values": {"magnetic_order": "antiferromagnetic", "kind_of_order_is_decided_in_this_method": true, "net_moment_μB_per_formula_unit": 0.0, "site_moments_μB": {"Mn": [4.38, -4.38]}, "list_of_orders": [{"order": "the ground state's order (spins opposed in all of the Mn–Mn pairs at 3.61 Å, all at 5.32 Å and half at 7.40 Å)", "energy_meV_per_magnetic_atom": -1.8}, {"order": "spins opposed in all of the Mn–Mn pairs at 3.61 Å, none at 5.32 Å and half at 7.40 Å", "energy_meV_per_magnetic_atom": -1.8}, {"order": "spins opposed in half of the Mn–Mn pairs at 3.61 Å, none at 5.32 Å and 3/4 at 7.40 Å", "energy_meV_per_magnetic_atom": -0.9}, {"order": "spins opposed in none of the Mn–Mn pairs at 3.61 Å, all at 5.32 Å and all at 7.40 Å", "energy_meV_per_magnetic_atom": -0.1}, {"order": "parallel spins", "energy_meV_per_magnetic_atom": 0}]}, "structure": {"cell": {"a": 14.352, "b": 3.612, "c": 5.321, "beta": 109.79}, "sites": [["Y", "4i", 0.3262, 0, 0.317], ["Mn", "2a", 0, 0, 0], ["F", "4i", 0.0936, 0, 0.4305], ["F", "4i", 0.1773, 0, 0.9619], ["F", "4i", 0.2813, 0, 0.676], ["F", "4i", 0.4596, 0, 0.1814]], "relaxed_in": "r²SCAN+U (U = 1.7 eV on Mn)", "starting_structure": "a calculated one from the Alexandria database"}, "ground_state": {"method": "r²SCAN+U", "program": "dft", "energy_above_hull_meV_per_atom": 47}, "notes_on_the_results": {"notes": ["By their coarse meshes of k-points, the list's energies can be several meV off.", "Spins are opposed in all of the Mn–Mn pairs at 3.61 Å. The spins form alternating (1 1 −1) layers, 3.0 Å apart.", "This is the lowest state found from seven collinear starts. The list's distances and energies, per Mn, are from rougher runs with fewer k-points, on the structure relaxed from parallel spins. With the full k-points, and relaxed only where that promised a gain, this state lies 1.8 meV per Mn below parallel spins. Relaxing this order promised next to no gain, so its structure is the one to which the parallel start relaxed. The list leaves out further states, from −0.1 up."]}}